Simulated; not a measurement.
{"formula": "CsBi2", "space_group": "Fd-3m", "property": "relaxed structure and ground state", "method": {"name": "RPBE", "program": "dft", "in_general": "The crystal is relaxed with density functional theory in a plane-wave PAW code, using RPBE, a GGA functional, with spin. DFT starts from a learned potential's guess (PET-MAD or PET-OMat) where that lies near the starting structure, and from the starting structure too where the guess goes far. A few collinear magnetic orders are tried wherever a moment survives, and the relaxation keeps the starting symmetry unless such an order lowers it. All this is at 0 K, for perfectly ordered crystals, without zero-point energy, spin–orbit coupling, a Hubbard U or long-range dispersion forces."}, "structure": {"origin_choice": 2, "cell": {"a": 9.997}, "sites": [["Cs", "8a", 0.125, 0.125, 0.125], ["Bi", "16d", 0.5, 0.5, 0.5]], "relaxed_in": "RPBE", "starting_structure": "a calculated one from the Materials Project", "before_relaxation": {"space_group": "Fd-3m", "origin_choice": 2, "cell": {"a": 9.759}, "sites": [["Cs", "8a", 0.125, 0.125, 0.125], ["Bi", "16d", 0.5, 0.5, 0.5]]}}, "values": {"volume_Å3_per_atom": 41.62, "density_g_per_cm3": 7.33, "formation_energy_eV_per_atom": -0.261, "band_gap_eV": 0.0, "magnetic_order": "none"}, "notes_on_the_results": {"notes": ["Relaxed CsBi₂: space group Fd-3m, 6 atoms in the primitive cell, 41.62 Å³ per atom, 7.33 g/cm³", "Neighbours: Cs has 12 Bi at 4.14 Å and 4 Cs at 4.33 Å. Bi has 6 Bi at 3.53 Å and 6 Cs at 4.14 Å.", "Formation energy: −0.261 eV per atom, from bcc Cs (space group Im-3m) and rhombohedral Bi (space group R-3m).", "The final k-mesh (8×8×8) was chosen by PBEsol single points, as the coarsest of those tried that came within 3 meV per atom and 0.03 GPa of a run with 24,389 points. A metal's energy can swing from one mesh to the next, so the next finer ones needn't come as near.", "Magnetism: no moments. No lower state came from starting with parallel or opposed spins.", "Band gap (RPBE): none, so it is a metal. The density of states at the Fermi level, averaged over about 0.1 eV, is 0.50 per eV per atom. It comes from the bands on a denser k-mesh, of about 3,000 points, which leaves it uncertain by about 5%."]}, "run_times": {"this_calculation": ["RPBE single point, 8 runs: from 3 s (6 atoms, 5×5×5 k-mesh, light settings) to 9 s (12 atoms, 64 k-points, spin-polarised, light settings) on 4 vCPUs (AMD EPYC), summing to 43 s.", "RPBE relaxation, 2 runs (6 atoms, 4 steps): 6 s (6×6×6 k-mesh) and 13 s (8×8×8 k-mesh) on 4 vCPUs.", "PBEsol single point, 5 runs (6 atoms): from 13 s (432 k-points) to 2.7 min (29×29×29 k-mesh) on 4 vCPUs (Intel Xeon), summing to 4.2 min.", "RPBE single point with band energies (6 atoms, 8×8×8 k-mesh, bands at 132 k-points): 28 s on 4 vCPUs (Intel Xeon).", "Together these used 23 vCPU-minutes."]}}